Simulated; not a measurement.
{"formula": "Ta6FeSn2", "space_group": "P-62m", "property": "Mössbauer parameters", "of": {"nucleus": "119Sn"}, "method": {"name": "r²SCAN", "program": "dft", "known_error": "In our tests its isomer shifts missed 27 measured ones by 0.12 mm/s on average, and its splittings were typically a quarter off, and too large for tin(II)."}, "notes": ["The parameters are for atoms at rest. Velocities are for the γ ray of 23.87 keV. The splitting has the sign of eQVzz, for the excited level's tabulated quadrupole moment Q of −132 mb (Stone, IAEA, INDC(NDS)-0833, 2021).", "The hyperfine field rests on the calculated magnetic order, leaves out its orbital and dipolar parts, and isn't given as a value. At Sb in Pd₂MnSb it was 15% too large (Phys. Rev. C 13, OSTI 7362589).", "The isomer shift is against CaSnO₃ or SnO₂, from the density at the nucleus by a straight line that is fitted to the measured shifts of 27 sites. How well it ranks similar crystals hasn't been tested.", "Spin–orbit coupling is left out, which can move the gradients at and beside Ta and Sn. In our tests it moved some heavy elements' by next to nothing, and Bi's in Bi₂Se₃ by over half.", "The gradients are those of the magnetic state, whose order, uneven filling of the orbitals or slight distortion can give a site a gradient or an asymmetry that the structure's symmetry forbids.", "The remaining notes are on the crystal's structure and ground state.", "r²SCAN puts the magnetic metals Cr, Fe and Co too low in energy beside many of their compounds, so one that has been made can seem unstable, most of all where that element is among its competing phases. r²SCAN puts grey tin, the reference for Sn, about 0.1 eV per atom too far below white tin, the metal (against the real difference in Mehl et al., arXiv:2010.07168). So a metal's formation energy can be about 0.1 eV too high for each Sn atom, as our fit to measured intermetallics also finds, with a wide scatter. That changes its energy above the hull only where elemental Sn is a competing phase.", "r²SCAN can give a metal moments that are too large, or that the real one lacks, and can choose the wrong order."], "structure": {"cell": {"a": 7.435, "c": 3.371}, "sites": [["Ta", "3f", 0.3871, 0, 0], ["Ta", "3g", 0.7564, 0, 0.5], ["Fe", "1a", 0, 0, 0], ["Sn", "2d", "1/3", "2/3", 0.5]], "relaxed_in": "r²SCAN", "starting_structure": "a calculated one from the Alexandria database"}, "values": {"sites": {"Sn": {"isomer_shift_mm_per_s": 1.51, "quadrupole_splitting_mm_per_s": -0.73, "Vzz_1e21_V_per_m2": 8.84, "asymmetry": 0, "Vzz_axis": "along c", "contact_hyperfine_field_T": null}}}, "ground_state": {"method": "r²SCAN", "program": "dft", "energy_above_hull_meV_per_atom": 98, "magnetic_order": "antiferromagnetic"}, "notes_on_the_results": {"notes": ["At Sn the calculation gives a contact hyperfine field of size 0.0 to 1.0 T.", "By Löwdin's projections, Sn's valence shell holds 1.26 s and 3.12 p electrons, of which the p orbital along the axis of Vzz holds 0.96 electrons, and the two across it 1.08 each on average. These counts move charge from anions to cations, so they compare only between sites with like neighbours, and to about 0.03 electron. In our tests an imbalance of under 0.2 electron followed the gradient poorly. In a few test crystals an s electron was worth about +3.6 mm/s of shift, and a p electron −0.4."]}, "run_times": {"this_property": ["r²SCAN single point with electric field gradients, 2 runs (36 atoms, spin-polarised): 86 s (108 k-points) and 2.9 min (196 k-points) on 16 vCPUs (AMD EPYC).", "r²SCAN single point (36 atoms, 256 k-points, spin-polarised): 5.3 min on 16 vCPUs (AMD EPYC).", "Together these used 2.6 vCPU-hours."]}}